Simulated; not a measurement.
{"material": "Sc₃CoC₄ on AlGaN₂(10-10)", "family": "contacts to nitride semiconductors", "design": {"semiconductor": "AlGaN2", "face": "(10-10)", "contact": "Sc3CoC4"}, "name": "Sc₃CoC₄ on AlGaN₂(10-10)", "semiconductor": "AlGaN2", "semiconductor_face": "(10-10)", "contact": "Sc3CoC4", "contact_structure": "relaxed from COD 4109719", "contact_space_group": "Immm", "spin": "none, so any magnetic order is left out", "terminating_element": null, "segregated_element": null, "method": "Periodic cells of alternating semiconductor and contact, each with two interfaces and its own orientation of the contact, which takes the strain. The learned potential PET-MAD chose each cell's endings and arrangement. Our DFT code then relaxed all but the semiconductor's middle in r²SCAN (PAW, 480 eV). A barrier joins r²SCAN's Fermi level to the bulk's HSE06 band edges through the electrostatic potential in that middle, with spin–orbit coupling in the valence edge. It is the named face's, and the interface energy is the mean of that face's and the opposite one's. The interface energy is against the bulk semiconductor and the strained contact, whose strain energy is the learned potential's, at the chemical potentials given, which are in the middle of any range that is left free, and against the pure element for any added atoms. That with no reservoir has each cell at the potentials that favour it least, of those that the two crystals allow with the difference between the two mixed elements held as given. A relaxation has settled once its forces are under 0.12 eV/Å and the next step promises under 0.03 eV, or once they are under 0.35 eV/Å and two steps have gained under 0.03 eV.", "check_against_measurements": {"summary": "This method failed its comparison with measurements on such contacts. Against published electron barriers of 13 contacts on GaN and AlN, it was 1.16 eV off (root mean square), though studies of n-type and p-type layers differ by more than that among themselves. Within one study, the difference between two contacts was 1.00 eV off, which is worse than the 0.42 eV of predicting none. AlGaN₂, BN, most compounds and interface energies are unchecked. That comparison came before the search was made to favour stoichiometric faces, and a rerun of most of its cases was still worse than predicting none. The calculated gaps of GaN and AlN are 3.15 and 5.61 eV, against a measured 3.43 (Liu et al., MRS Proceedings) and 6.02 (Physical Review B 82, 075208, 2010). So these values are this method's, and aren't known to be a real contact's.", "properties": {}}, "notes": ["with one cell, the barrier is that of the arrangement found, and another search could give a different one", "this face is nonpolar, but the ordered crystal's two sides differ, so the barrier is one side's, and is rough, as the potential's slope in the semiconductor's middle is followed in a straight line to the face", "every interface is clean and at 0 K; the search lets the outer 3 to 4 Å of each crystal mix, which for a reactive metal can take up most or all of the contact, as that may be only 11 Å thick", "the search is short and can miss the lowest arrangement, and the barriers have no image lowering or band bending", "the k-mesh is shifted to leave out the zone's centre, so states at a band's very edge aren't sampled; a negative barrier means that the Fermi level lies in the band, and its size is rough", "VASP supplied the band edges' small steps from the k-mesh to the true extrema, and the spin–orbit shift", "the two mixed elements' chemical potentials differ as the energies of formation of AlN and GaN do, or as nearly as the contact allows", "in choosing the cells, any more or less N than a stoichiometric face has was priced at whichever end of the semiconductor's range of chemical potentials favours it least", "AlGaN₂ is an ordered crystal, which stands for the alloy with equal parts"], "electron_barrier_eV": 1.97, "hole_barrier_eV": 2.22, "hse06_band_gap_eV": 4.18, "interface_energy_J_per_m2": 1.45, "interface_energy_with_no_reservoir_J_per_m2": 2.21, "values_are": "means over the cells", "cells_without_a_result": 0, "barrier_standard_error_eV": 0.27, "barrier_standard_error_is": "from the 0.27 eV by which such a contact's cells usually scatter", "chemical_potentials_against_the_elements_eV": {"Al": -2.6, "Ga": -0.65, "N": -0.65, "Sc": -0.54, "Co": -1.63, "C": -0.41}, "cells": [{"contact_face": "(011)", "contact_strains_percent": [-0.7, -1.0], "area_angstrom2": 64.1, "formula": "C44Al35Co9Ga36N72Sc35", "electron_barrier_eV": 1.97, "hole_barrier_eV": 2.22, "interface_energy_J_per_m2": 1.45, "rough_electron_barrier_at_the_opposite_face_eV": 1.44, "k_mesh": [4, 4, 1], "largest_force_eV_per_angstrom": 0.194, "relaxation_settled": true, "thickest_mixed_layer_angstrom": 0.0, "contact_atoms": 88, "contact_atoms_over_3.6_angstrom_from_the_semiconductors": 63, "structure_from_the_learned_potential": {"lattice_angstrom": [[6.291, 5.098, 0.0], [-6.291, 5.098, 0.0], [-1.779, 2.39, 40.687]], "species": ["Sc", "Sc", "C", "C", "Sc", "C", "C", "C", "C", "C", "C", "Sc", "Sc", "Sc", "C", "C", "Sc", "Sc", "Sc", "N", "N", "Al", "N", "N", "Al", "Al", "Ga", "N", "N", "Ga", "Ga", "N", "N", "Ga", "N", "Al", "N", "N", "Al", "Al", "Al", "N", "N", "N", "N", "N", "Ga", "Ga", "Ga", "Ga", "Al", "N", "Al", "N", "Al", "N", "Al", "N", "Ga", "N", "Ga", "N", "Ga", "N", "Ga", "N", "Al", "N", "Al", "N", "Al", "N", "Al", "N", "Ga", "N", "Ga", "N", "Ga", "N", "Ga", "N", "Al", "N", "Al", "N", "Al", "N", "Al", "N", "Ga", "N", "Ga", "N", "Ga", "N", "Ga", "N", "Al", "N", "Al", "N", "Al", "N", "Al", "N", "Ga", "N", "Ga", "N", "Ga", "N", "Ga", "N", "Al", "N", "Al", "N", "Al", "N", "Al", "N", "Ga", "N", "Ga", "N", "Ga", "N", "Ga", "N", "Al", "Al", "Al", "Al", "N", "N", "N", "N", "N", "N", "N", "Ga", "Ga", "Ga", "N", "Ga", "Al", "Al", "Al", "Al", "N", "N", "N", "N", "Ga", "N", "N", "N", "N", "Ga", "Ga", "Ga", "Sc", "Sc", "C", "C", "Sc", "Sc", "Sc", "C", "C", "C", "C", "C", "C", "Sc", "C", "C", "Sc", "Sc", "Co", "Co", "Co", "Sc", "Sc", "Sc", "C", "C", "C", "C", "C", "C", "Sc", "Sc", "Sc", "C", "C", "C", "C", "C", "C", "Sc", "Sc", "Sc", "Co", "Co", "Co", "Sc", "Sc", "Sc", "C", "C", "C", "C", "C", "C", "Sc", "Sc", "Sc", "C", "C", "C", "C", "C", "C", "Sc", "Sc", "Sc", "Co", "Co", "Co"], "cartesian_positions_angstrom": [[-2.458, 7.229, -15.622], [-2.424, 3.832, -15.591], [0.062, 7.166, -15.583], [-0.002, 3.897, -15.517], [3.907, 5.53, -15.447], [-0.036, 0.455, -15.249], [-3.768, 5.525, -14.595], [2.72, 3.812, -14.549], [2.723, 7.252, -14.535], [-0.568, 7.394, -14.414], [-0.575, 3.756, -14.264], [1.172, 5.536, -14.252], [1.134, 2.316, -13.984], [1.162, 8.748, -13.922], [-0.426, 0.432, -13.874], [-3.522, 5.538, -13.324], [-1.865, 8.555, -13.089], [-1.936, 2.452, -13.048], [0.012, 0.306, -11.557], [-0.035, 8.398, -11.576], [-3.099, 3.193, -11.415], [-3.119, 5.076, -11.382], [-0.031, 2.96, -11.4], [3.206, 3.218, -11.344], [-0.029, 4.843, -11.305], [3.062, 5.002, -11.006], [1.516, 7.702, -10.605], [-1.529, 5.635, -10.512], [1.459, 5.671, -10.481], [1.631, 2.511, -10.451], [-1.47, 7.614, -10.461], [-4.572, 5.694, -10.401], [4.587, 5.738, -10.37], [-1.626, 2.569, -10.299], [1.568, 8.278, -8.717], [-4.695, 5.079, -8.624], [1.576, 3.224, -8.655], [-1.553, 8.285, -8.658], [-1.579, 5.12, -8.604], [1.535, 5.109, -8.574], [4.724, 5.078, -8.574], [-1.572, 3.239, -8.56], [0.012, 0.572, -7.73], [3.131, 5.669, -7.722], [-0.015, 5.69, -7.714], [-3.143, 5.679, -7.716], [0.02, 7.65, -7.723], [-3.142, 7.641, -7.724], [3.115, 7.64, -7.713], [0.02, 2.54, -7.699], [-0.004, 5.106, -5.882], [0.005, 3.213, -5.909], [-3.144, 5.106, -5.888], [-3.154, 3.211, -5.917], [3.143, 5.101, -5.882], [3.148, 3.21, -5.923], [0.005, 0.006, -5.887], [0.003, 8.31, -5.921], [-1.573, 2.55, -4.994], [4.718, 5.681, -4.994], [1.573, 7.647, -4.994], [1.573, 5.681, -4.994], [1.573, 2.55, -4.994], [-4.718, 5.681, -4.994], [-1.573, 7.647, -4.994], [-1.573, 5.681, -4.994], [1.573, 5.109, -3.178], [1.573, 3.217, -3.178], [-1.573, 5.109, -3.178], [-1.573, 3.217, -3.178], [4.718, 5.109, -3.178], [-1.573, 8.314, -3.178], [-4.718, 5.109, -3.178], [1.573, 8.314, -3.178], [0.0, 2.55, -2.27], [0.0, 0.584, -2.27], [-3.145, 2.55, -2.27], [3.145, 5.681, -2.27], [3.145, 2.55, -2.27], [-3.145, 5.681, -2.27], [0.0, 7.647, -2.27], [0.0, 5.681, -2.27], [3.145, 5.109, -0.454], [3.145, 3.217, -0.454], [0.0, 5.109, -0.454], [0.0, 3.217, -0.454], [0.0, 0.012, -0.454], [0.0, 8.314, -0.454], [-3.145, 5.109, -0.454], [-3.145, 3.217, -0.454], [1.573, 2.55, 0.454], [-4.718, 5.681, 0.454], [-1.573, 2.55, 0.454], [4.718, 5.681, 0.454], [-1.573, 7.647, 0.454], [-1.573, 5.681, 0.454], [1.573, 7.647, 0.454], [1.573, 5.681, 0.454], [4.718, 5.109, 2.27], [-1.573, 8.314, 2.27], [1.573, 5.109, 2.27], [1.573, 3.217, 2.27], [-4.718, 5.109, 2.27], [1.573, 8.314, 2.27], [-1.573, 5.109, 2.27], [-1.573, 3.217, 2.27], [3.145, 2.55, 3.178], [-3.145, 5.681, 3.178], [0.0, 2.55, 3.178], [0.0, 0.584, 3.178], [0.0, 7.647, 3.178], [0.0, 5.681, 3.178], [-3.145, 2.55, 3.178], [3.145, 5.681, 3.178], [0.0, 0.012, 4.994], [0.0, 8.314, 4.994], [3.145, 5.109, 4.994], [3.145, 3.217, 4.994], [-3.145, 5.109, 4.994], [-3.145, 3.217, 4.994], [0.0, 5.109, 4.994], [0.0, 3.217, 4.994], [-1.574, 7.649, 5.891], [-1.577, 5.688, 5.903], [1.574, 2.553, 5.899], [-4.712, 5.684, 5.907], [1.573, 7.649, 5.896], [1.571, 5.686, 5.911], [-1.57, 2.55, 5.884], [4.713, 5.686, 5.892], [4.702, 5.11, 7.679], [-1.59, 5.112, 7.695], [-4.699, 5.11, 7.703], [1.574, 5.11, 7.709], [-1.563, 3.223, 7.717], [1.583, 3.216, 7.744], [-1.578, 8.313, 7.74], [1.576, 8.308, 7.754], [-0.008, 0.603, 8.537], [-0.023, 5.678, 8.602], [3.147, 5.682, 8.619], [3.179, 7.641, 8.604], [-0.014, 7.632, 8.608], [0.003, 2.561, 8.62], [-3.138, 5.67, 8.654], [-3.142, 7.63, 8.645], [6.26, 5.15, 10.283], [-0.075, 5.074, 10.371], [3.148, 5.081, 10.426], [-3.12, 5.138, 10.499], [3.137, 3.2, 10.498], [-0.024, 3.186, 10.502], [-3.055, 3.227, 10.485], [0.017, 8.357, 10.527], [1.653, 7.597, 11.141], [1.52, 5.696, 11.213], [-4.774, 5.677, 11.272], [4.735, 5.564, 11.325], [-1.547, 5.76, 11.422], [1.555, 2.522, 11.386], [-1.533, 2.417, 11.465], [-1.576, 7.71, 11.441], [0.4, 9.891, 12.903], [0.366, 5.938, 12.997], [1.871, 2.963, 13.314], [-1.014, 7.968, 13.701], [-2.663, 6.073, 13.725], [3.647, 4.722, 13.76], [-2.669, 2.853, 14.103], [-0.895, 0.96, 14.229], [-0.932, 4.766, 14.303], [-4.203, 4.567, 14.37], [2.092, 6.22, 14.432], [2.29, 2.83, 14.523], [-1.475, 7.952, 15.07], [0.888, 7.944, 15.302], [4.768, 6.289, 15.404], [-1.554, 4.45, 15.452], [0.967, 1.118, 15.468], [0.973, 4.523, 15.474], [2.971, 6.257, 16.232], [3.02, 2.818, 16.154], [-3.332, 4.505, 16.246], [-1.227, 6.243, 16.879], [-1.234, 2.822, 17.035], [5.05, 4.514, 16.896], [1.106, 6.227, 17.052], [1.102, 2.826, 17.092], [-5.193, 4.532, 17.055], [3.858, 6.212, 18.085], [-2.407, 7.921, 18.011], [-2.436, 4.535, 18.09], [-4.041, 6.228, 18.259], [2.217, 7.922, 18.237], [2.249, 4.521, 18.255], [0.627, 2.823, 18.457], [0.596, 9.619, 18.409], [0.6, 6.222, 18.407], [3.389, 2.826, 19.393], [-2.93, 4.519, 19.443], [3.365, 6.228, 19.44], [-0.594, 7.919, 19.484], [-0.582, 4.536, 19.51], [-0.582, 1.114, 19.512], [1.511, 6.244, 20.279], [1.512, 2.826, 20.281], [-4.78, 4.505, 20.279], [-2.687, 6.213, 21.044], [-2.672, 2.823, 21.07], [3.603, 4.533, 21.046], [-0.344, 6.228, 21.12], [-0.362, 2.825, 21.167], [-0.336, 9.617, 21.111], [2.417, 6.222, 22.14], [2.391, 2.823, 22.104], [-3.871, 4.523, 22.141], [0.772, 1.129, 22.302], [0.803, 7.918, 22.323], [0.769, 4.52, 22.301], [-0.858, 2.818, 22.552], [5.454, 4.528, 22.459], [-0.841, 6.209, 22.477], [1.922, 2.818, 23.47], [-4.368, 4.529, 23.497], [1.916, 6.218, 23.5], [-2.033, 7.91, 23.527], [-2.033, 4.512, 23.652], [4.249, 6.244, 23.656], [0.046, 6.245, 24.336], [0.026, 2.818, 24.425], [0.059, 9.607, 24.308]]}, "structure_relaxed_in_r2scan": {"lattice_angstrom": [[6.291, 5.098, 0.0], [-6.291, 5.098, 0.0], [-1.65, 2.373, 40.732]], "species": ["Sc", "Sc", "C", "C", "Sc", "C", "C", "C", "C", "C", "C", "Sc", "Sc", "Sc", "C", "C", "Sc", "Sc", "Sc", "N", "N", "Al", "N", "N", "Al", "Al", "Ga", "N", "N", "Ga", "Ga", "N", "N", "Ga", "N", "Al", "N", "N", "Al", "Al", "Al", "N", "N", "N", "N", "N", "Ga", "Ga", "Ga", "Ga", "Al", "N", "Al", "N", "Al", "N", "Al", "N", "Ga", "N", "Ga", "N", "Ga", "N", "Ga", "N", "Al", "N", "Al", "N", "Al", "N", "Al", "N", "Ga", "N", "Ga", "N", "Ga", "N", "Ga", "N", "Al", "N", "Al", "N", "Al", "N", "Al", "N", "Ga", "N", "Ga", "N", "Ga", "N", "Ga", "N", "Al", "N", "Al", "N", "Al", "N", "Al", "N", "Ga", "N", "Ga", "N", "Ga", "N", "Ga", "N", "Al", "N", "Al", "N", "Al", "N", "Al", "N", "Ga", "N", "Ga", "N", "Ga", "N", "Ga", "N", "Al", "Al", "Al", "Al", "N", "N", "N", "N", "N", "N", "N", "Ga", "Ga", "Ga", "N", "Ga", "Al", "Al", "Al", "Al", "N", "N", "N", "N", "Ga", "N", "N", "N", "N", "Ga", "Ga", "Ga", "Sc", "Sc", "C", "C", "Sc", "Sc", "Sc", "C", "C", "C", "C", "C", "C", "Sc", "C", "C", "Sc", "Sc", "Co", "Co", "Co", "Sc", "Sc", "Sc", "C", "C", "C", "C", "C", "C", "Sc", "Sc", "Sc", "C", "C", "C", "C", "C", "C", "Sc", "Sc", "Sc", "Co", "Co", "Co", "Sc", "Sc", "Sc", "C", "C", "C", "C", "C", "C", "Sc", "Sc", "Sc", "C", "C", "C", "C", "C", "C", "Sc", "Sc", "Sc", "Co", "Co", "Co"], "cartesian_positions_angstrom": [[-2.452, 7.261, -15.618], [-2.439, 3.855, -15.573], [-0.062, 7.184, -15.574], [-0.095, 3.924, -15.481], [3.897, 5.552, -15.442], [-0.086, 0.475, -15.275], [-3.788, 5.567, -14.578], [2.717, 3.842, -14.552], [2.706, 7.274, -14.538], [-0.609, 7.39, -14.343], [-0.617, 3.768, -14.194], [1.171, 5.563, -14.312], [1.073, 2.345, -14.064], [1.089, 8.77, -14.048], [-0.472, 0.464, -13.89], [-3.445, 5.55, -13.337], [-1.926, 8.572, -13.1], [-1.998, 2.441, -13.057], [0.003, 0.339, -11.576], [-0.037, 8.462, -11.485], [-3.091, 3.205, -11.367], [-3.109, 5.083, -11.38], [-0.027, 2.953, -11.363], [3.212, 3.238, -11.313], [-0.034, 4.863, -11.444], [3.059, 5.033, -11.027], [1.516, 7.711, -10.609], [-1.519, 5.642, -10.504], [1.449, 5.678, -10.481], [1.631, 2.53, -10.454], [-1.464, 7.625, -10.46], [-4.569, 5.707, -10.403], [4.582, 5.75, -10.35], [-1.609, 2.585, -10.296], [1.571, 8.283, -8.693], [-4.696, 5.086, -8.644], [1.576, 3.23, -8.631], [-1.555, 8.287, -8.633], [-1.574, 5.129, -8.633], [1.527, 5.122, -8.605], [4.72, 5.085, -8.588], [-1.57, 3.245, -8.536], [0.013, 0.58, -7.726], [3.127, 5.677, -7.714], [-0.016, 5.696, -7.707], [-3.141, 5.686, -7.714], [0.021, 7.655, -7.724], [-3.144, 7.645, -7.726], [3.118, 7.645, -7.717], [0.021, 2.547, -7.704], [-0.004, 5.109, -5.896], [0.005, 3.214, -5.894], [-3.144, 5.109, -5.903], [-3.153, 3.213, -5.901], [3.14, 5.105, -5.897], [3.148, 3.212, -5.906], [0.005, 0.011, -5.901], [0.004, 8.312, -5.906], [-1.573, 2.55, -4.994], [4.718, 5.681, -4.994], [1.573, 7.647, -4.994], [1.573, 5.681, -4.994], [1.573, 2.55, -4.994], [-4.718, 5.681, -4.994], [-1.573, 7.647, -4.994], [-1.573, 5.681, -4.994], [1.573, 5.109, -3.178], [1.573, 3.217, -3.178], [-1.573, 5.109, -3.178], [-1.573, 3.217, -3.178], [4.718, 5.109, -3.178], [-1.573, 8.314, -3.178], [-4.718, 5.109, -3.178], [1.573, 8.314, -3.178], [0.0, 2.55, -2.27], [0.0, 0.584, -2.27], [-3.145, 2.55, -2.27], [3.145, 5.681, -2.27], [3.145, 2.55, -2.27], [-3.145, 5.681, -2.27], [0.0, 7.647, -2.27], [0.0, 5.681, -2.27], [3.145, 5.109, -0.454], [3.145, 3.217, -0.454], [0.0, 5.109, -0.454], [0.0, 3.217, -0.454], [0.0, 0.012, -0.454], [0.0, 8.314, -0.454], [-3.145, 5.109, -0.454], [-3.145, 3.217, -0.454], [1.573, 2.55, 0.454], [-4.718, 5.681, 0.454], [-1.573, 2.55, 0.454], [4.718, 5.681, 0.454], [-1.573, 7.647, 0.454], [-1.573, 5.681, 0.454], [1.573, 7.647, 0.454], [1.573, 5.681, 0.454], [4.718, 5.109, 2.27], [-1.573, 8.314, 2.27], [1.573, 5.109, 2.27], [1.573, 3.217, 2.27], [-4.718, 5.109, 2.27], [1.573, 8.314, 2.27], [-1.573, 5.109, 2.27], [-1.573, 3.217, 2.27], [3.145, 2.55, 3.178], [-3.145, 5.681, 3.178], [0.0, 2.55, 3.178], [0.0, 0.584, 3.178], [0.0, 7.647, 3.178], [0.0, 5.681, 3.178], [-3.145, 2.55, 3.178], [3.145, 5.681, 3.178], [0.0, 0.012, 4.994], [0.0, 8.314, 4.994], [3.145, 5.109, 4.994], [3.145, 3.217, 4.994], [-3.145, 5.109, 4.994], [-3.145, 3.217, 4.994], [0.0, 5.109, 4.994], [0.0, 3.217, 4.994], [-1.572, 7.65, 5.909], [-1.574, 5.691, 5.889], [1.57, 2.554, 5.914], [-4.714, 5.688, 5.893], [1.573, 7.65, 5.908], [1.571, 5.687, 5.894], [-1.569, 2.55, 5.9], [4.716, 5.686, 5.879], [4.707, 5.113, 7.689], [-1.585, 5.115, 7.703], [-4.707, 5.115, 7.711], [1.568, 5.114, 7.714], [-1.557, 3.226, 7.699], [1.568, 3.22, 7.732], [-1.569, 8.312, 7.734], [1.577, 8.314, 7.724], [-0.009, 0.612, 8.547], [-0.02, 5.679, 8.607], [3.147, 5.688, 8.587], [3.177, 7.651, 8.618], [0.014, 7.64, 8.636], [-0.013, 2.569, 8.66], [-3.139, 5.688, 8.627], [-3.152, 7.64, 8.636], [6.238, 5.171, 10.323], [-0.056, 5.076, 10.409], [3.137, 5.112, 10.408], [-3.123, 5.122, 10.478], [3.112, 3.216, 10.466], [-0.031, 3.183, 10.51], [-3.042, 3.234, 10.399], [0.043, 8.37, 10.467], [1.727, 7.677, 11.3], [1.543, 5.703, 11.222], [-4.754, 5.676, 11.275], [4.701, 5.55, 11.336], [-1.56, 5.796, 11.403], [1.544, 2.521, 11.396], [-1.575, 2.47, 11.613], [-1.556, 7.714, 11.299], [0.565, 9.762, 12.934], [0.512, 6.045, 13.02], [1.892, 2.957, 13.337], [-0.903, 8.012, 13.916], [-2.572, 6.028, 13.666], [3.726, 4.837, 13.568], [-2.593, 2.867, 14.203], [-0.758, 0.791, 14.246], [-0.809, 4.874, 14.29], [-4.077, 4.583, 14.446], [2.217, 6.221, 14.48], [2.392, 2.862, 14.509], [-1.432, 7.933, 15.186], [1.002, 7.943, 15.367], [4.974, 6.301, 15.409], [-1.334, 4.439, 15.459], [1.06, 1.13, 15.478], [1.057, 4.542, 15.485], [3.081, 6.196, 16.258], [3.104, 2.824, 16.175], [-3.218, 4.561, 16.267], [-1.13, 6.216, 16.934], [-1.104, 2.824, 17.03], [5.158, 4.553, 16.934], [1.193, 6.213, 17.098], [1.218, 2.832, 17.118], [-5.097, 4.545, 17.094], [3.98, 6.221, 18.117], [-2.298, 7.928, 18.05], [-2.315, 4.525, 18.122], [-3.933, 6.24, 18.297], [2.346, 7.924, 18.231], [2.358, 4.52, 18.294], [0.751, 2.832, 18.484], [0.715, 9.632, 18.448], [0.717, 6.232, 18.453], [3.493, 2.831, 19.442], [-2.815, 4.525, 19.467], [3.488, 6.229, 19.464], [-0.5, 7.927, 19.514], [-0.471, 4.543, 19.555], [-0.468, 1.116, 19.555], [1.616, 6.284, 20.311], [1.613, 2.835, 20.319], [-4.674, 4.474, 20.307], [-2.595, 6.209, 21.082], [-2.559, 2.832, 21.111], [3.697, 4.544, 21.083], [-0.254, 6.227, 21.165], [-0.251, 2.828, 21.198], [-0.248, 9.626, 21.156], [2.51, 6.247, 22.176], [2.475, 2.824, 22.148], [-3.771, 4.523, 22.187], [0.88, 1.123, 22.34], [0.893, 7.934, 22.378], [0.874, 4.53, 22.343], [-0.747, 2.826, 22.586], [5.543, 4.511, 22.504], [-0.746, 6.24, 22.516], [2.007, 2.829, 23.519], [-4.264, 4.534, 23.546], [2.022, 6.236, 23.535], [-1.954, 7.92, 23.59], [-1.927, 4.539, 23.701], [4.357, 6.236, 23.685], [0.153, 6.248, 24.368], [0.155, 2.818, 24.456], [0.154, 9.619, 24.362]]}}], "notes_on_the_results": {"notes": ["the search could add or remove atoms at the chemical potentials given, as if from a reservoir, and the interface energy includes what that gained; had the two crystals been their only source, with pure elements left over or the alloy's proportions shifted, the same cells would give 2.21 J/m², or less if those elements reacted in turn"]}, "run_times": ["structure search with the learned potential PET-MAD, 3 runs (230 to 234 atoms): 994 to 1,449 s each on 16 vCPUs (AMD EPYC).", "r²SCAN relaxation in our DFT code (231 atoms): 1,017 s on 16 vCPUs (Intel Xeon).", "r²SCAN single point in our DFT code (231 atoms): 4,377 s on 16 vCPUs (Intel Xeon)."]}